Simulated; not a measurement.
{"formula": "In0.756Al0.244As", "space_group": "F-43m", "property": "random alloy", "of": {"alloy": "In1-xAlxAs", "x": 0.244}, "method": {"name": "r²SCAN+rVV10 on a special quasirandom cell of 90 atoms, at 0 K and without the entropy of mixing; the gap is HSE06's without spin–orbit coupling, self-consistent on one k-point, plus what a dense mesh adds in the end members, and with degenerate band edges averaged", "program": "The DFT code, and icet 4.0 for the arrangement", "known_error": "In our tests on 14 alloys of tetrahedral semiconductors, the gap (with spin–orbit coupling, where that was calculated) was on average 0.2 eV narrower than the measured one (mostly at low temperature); outside the nitrides the bowing was on average 0.1 eV off, and usually too small; and six alloys' interaction parameters lay on average 0.03 eV from those fitted to phase diagrams, usually above."}, "notes": ["The gap with spin–orbit coupling is HSE06's, less the 0.10 eV that the coupling takes from the end members' gaps in r²SCAN+rVV10, in proportion.", "The distances are means over each shared site's 4 nearest atoms.", "The formation energy is relative to fcc Al, fcc In and grey As.", "Our list of phases has no other structure of this formula, so none was compared."], "structure": {"cell": {"a": 5.974}, "sites": [[{"In": 0.756, "Al": 0.244}, "4a", 0, 0, 0], ["As", "4c", 0.25, 0.25, 0.25]], "relaxed_in": "r²SCAN+rVV10", "starting_structure": "one between the relaxed InAs and AlAs, both begun in the structure of InAs, which is a measured one from the Crystallography Open Database"}, "values": {"band_gap_eV": 0.97, "band_gap_with_spin_orbit_eV": 0.87, "gap_type": "direct", "valence_top_at": "Γ", "conduction_bottom_at": "Γ", "bowing_at_this_x_eV": 0.37, "end_members_gaps_in_this_structure_eV": {"InAs": 0.43, "AlAs": 2.08}, "mixing_energy_meV_per_atom": 7.7, "interaction_parameter_eV_per_shared_site": 0.083, "formation_energy_eV_per_atom": -0.413, "density_g_per_cm3": 5.24, "volume_Å3_per_atom": 26.66, "volume_above_vegards_law_percent": -0.3, "mean_nearest_neighbour_distances_Å": {"In–As": 2.63, "Al–As": 2.48}}, "ground_state": {"method": "r²SCAN+rVV10", "program": "dft", "energy_above_hull_meV_per_atom": 8}, "notes_on_the_results": {"notes": ["The bowing is of the gap at Γ, which is 0.43 eV in InAs and 2.93 in AlAs.", "The structure is the supercell's average, in InAs's symmetry, and the atoms lie up to 0.23 Å from its sites. A learned potential took the relaxation's first steps, and DFT finished it."]}, "run_times": {"this_property": ["The learned potential PET-MAD, first guess at the structure, which DFT may not use, 2 runs (2 atoms): 10 to 11 s each on 4 vCPUs.", "r²SCAN+rVV10 single point, 8 runs (2 atoms): from 2 s (6×6×6 k-mesh, light settings) to 12 s (6×6×6 k-mesh, spin-polarised) on 4 vCPUs, summing to 38 s.", "r²SCAN+rVV10 relaxation, 2 runs (2 atoms, 4 steps): 3 s (6×6×6 k-mesh) and 22 s (12×12×12 k-mesh) on 4 vCPUs.", "r²SCAN+rVV10 relaxation (90 atoms, 2×2×2 k-mesh, 4 steps): 7.2 min on 16 vCPUs (AMD EPYC).", "r²SCAN+rVV10 single point with band energies, 9 runs (2 atoms): from 1 s (6×6×6 k-mesh, bands at 12 k-points) to 5 s (7×7×7 k-mesh, bands at 8 k-points) on 4 vCPUs, summing to 22 s.", "r²SCAN+rVV10 single point with band energies (90 atoms, 1 k-point, bands at 5 k-points): 6.6 min on 16 vCPUs (Intel Xeon).", "The learned potential PET-MAD, relaxations of the shaken end members, with the choice of their supercell (90 atoms): 28 s on 4 vCPUs (Intel Xeon).", "HSE06 single point with band energies, 4 runs (2 atoms, bands at 3 k-points): from 7 s (45 k-points) to 27 s (7×7×7 k-mesh) on 16 vCPUs (AMD EPYC), summing to 64 s.", "icet and the learned potential PET-MAD, search for a special quasirandom structure, and its relaxation to start DFT from (90 atoms): 26 s on 4 vCPUs (Intel Xeon).", "r²SCAN+rVV10+SOC single point with band energies, 2 runs (2 atoms, 45 k-points, bands at 3 k-points): 5 to 7 s each on 4 vCPUs (AMD EPYC).", "HSE06 single point with unfolded bands (90 atoms, 1 k-point, bands at 2 k-points): 12 min on 32 vCPUs (AMD EPYC).", "Together these used 11 vCPU-hours.", "Its runs, timed or not, include those on its pure end members."]}}